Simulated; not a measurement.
{"formula": "Pd8Si2S", "space_group": "C2/m", "property": "relaxed structure and formation energy", "method": {"name": "r²SCAN", "program": "dft", "known_error": "On alloys and other crystals with few anions or none in our tests, it missed measured formation enthalpies by 0.05 eV per atom and volumes by 1.5% on average. Its competing phases and elements may have used any of our builds. Put on one zero, their energies agreed within 0.13 meV per atom in nine of ten, but about one magnetic run in fifty ended in another state."}, "notes": ["A learned potential took the relaxation's first steps, and DFT finished it. No distortion of lower symmetry was looked for, except any that an order of spins or orbitals brings, so the crystal may be unstable against one.", "The hull is built from a list of measured and predicted phases of these elements, in the same method. Most of those were relaxed by a learned potential and then loosely by DFT, which in a few left the potential's cell as it was.", "In our tests the cohesive energies of 22 transition metals missed by 0.4 eV per atom on average, and a compound carries its elements' errors in proportion.", "The states at the Fermi level are averaged over about 0.1 eV.", "A label such as Pd1 counts that element's sites, in the structure's order.", "Our list of phases has no other structure of this formula, so none was compared."], "structure": {"cell": {"a": 14.679, "b": 3.942, "c": 5.823, "beta": 107.39}, "sites": [["Pd", "4i", 0.0923, 0, 0.4629], ["Pd", "4i", 0.1717, 0, 0.9696], ["Pd", "4i", 0.2932, 0, 0.6794], ["Pd", "4i", 0.4668, 0, 0.2211], ["Si", "4i", 0.3184, 0, 0.3013], ["S", "2a", 0, 0, 0]], "relaxed_in": "r²SCAN", "before_relaxation": {"source": "a calculated one from the Alexandria database", "space_group": "C2/m", "cell": {"a": 14.77, "b": 4.024, "c": 5.802, "beta": 107.83}, "sites": [["Pd", "4i", 0.0924, 0, 0.4563], ["Pd", "4i", 0.1705, 0, 0.9686], ["Pd", "4i", 0.2938, 0, 0.6819], ["Pd", "4i", 0.4672, 0, 0.2189], ["Si", "4i", 0.319, 0, 0.3012], ["S", "2a", 0, 0, 0]]}}, "values": {"formation_energy_eV_per_atom": -0.482, "energy_above_hull_meV_per_atom": 53, "cohesive_energy_eV_per_atom": 4.58, "band_gap_eV": 0.0, "states_at_fermi_level_per_eV_per_atom": 0.35, "unenhanced_sommerfeld_coefficient_mJ_per_K2_per_mol_of_atoms": 0.83, "density_g_per_cm3": 9.7, "volume_Å3_per_atom": 14.62, "magnetic_order": "none", "dimensions_of_bonding": 3, "is_polar": false, "nearest_neighbours_Å": {"Pd–Si": 2.34, "Pd–S": 2.48}, "neighbours": {"Pd1": "2 Si at 2.53 Å, 1 S at 2.63 Å and 9 Pd at 2.78 to 3.00 Å", "Pd2": "3 Si (1 at 2.43 and 2 at 2.56 Å), 1 S at 2.58 Å and 8 Pd at 2.77 to 2.97 Å", "Pd3": "3 Si (1 at 2.34 and 2 at 2.59 Å) and 8 Pd at 2.77 to 2.88 Å", "Pd4": "1 Si at 2.36 Å, 2 S at 2.48 Å and 8 Pd at 2.78 to 3.10 Å", "Si": "9 Pd at 2.34 to 2.59 Å", "S": "8 Pd (4 at 2.48, 2 at 2.58 and 2 at 2.63 Å) [SPd₈ cube]"}, "shortest_distances_of_other_pairs_Å": {"Si–Si": 3.94}, "lowest_mixture_of_other_formulas": [{"formula": "Pd3Si", "space_group": "Pnma", "share_of_atoms": 0.727, "formation_energy_eV_per_atom": -0.608, "structure_is_from": "the Materials Project"}, {"formula": "Pd16S7", "space_group": "I-43m", "share_of_atoms": 0.232, "formation_energy_eV_per_atom": -0.315, "structure_is_from": "the Materials Project"}, {"formula": "PdS", "space_group": "P4_2/m", "share_of_atoms": 0.04, "formation_energy_eV_per_atom": -0.467, "structure_is_from": "the Materials Project"}], "energy_above_that_mixture_meV_per_atom": 53}, "notes_on_the_results": {"notes": ["The formation energy is relative to fcc Pd (ferromagnetic in r²SCAN, unlike the real metal; the moments lower that metal by about 10 meV per Pd atom), diamond Si and orthorhombic S₈.", "No lower state came from starting with parallel spins."]}, "run_times": {"relaxation_and_ground_state": ["The learned potential PET-MAD, first guess at the structure, which DFT may not use (11 atoms): 13 s on 4 vCPUs (AMD EPYC).", "r²SCAN single point, 2 runs (11 atoms): 13 s (200 k-points, light settings) and 15 s (72 k-points, spin-polarised) on 4 vCPUs (AMD EPYC).", "r²SCAN single point, 3 runs (11 atoms): from 7 s (200 k-points, spin-polarised, light settings) to 13 s (588 k-points) on 16 vCPUs (AMD EPYC), summing to 30 s.", "r²SCAN relaxation, 2 runs (11 atoms): 12 s (240 k-points, 7 steps) and 19 s (588 k-points, 4 steps) on 16 vCPUs (AMD EPYC).", "r²SCAN single point with band energies (11 atoms, 336 k-points, bands at 404 k-points): 15 s on 16 vCPUs (AMD EPYC).", "Together these used 23 vCPU-minutes."]}}